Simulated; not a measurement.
{"formula": "AgCdInS3", "space_group": "Cm", "property": "core-level shift in X-ray photoemission", "of": {"line": "Cd 3d", "reference": "cadmium, in space group 194"}, "method": {"name": "r²SCAN without spin–orbit coupling, with a core electron taken out of one atom in a supercell of 36 atoms, and the valence electrons relaxed (ΔSCF). Our own script subtracts the reference crystal's result", "program": "VASP 6.6.1, with our DFT code and pydefect 0.10.1 for a charged supercell's images", "known_error": "In our tests on 31 lines of mostly covalent crystals with a gap and no oxygen or halogen, it missed the measured shifts by 0.3 eV on average, usually too high, and by about 0.9 in diamond, AlN and ZnS, while in ionic oxides most shifts were about 1 eV too high."}, "notes": ["The hole leaves the supercell charged. The screening part includes a correction of +0.33 eV for its periodic images, with the electrons' permittivity of 6.3 to 6.4 that our DFT code gives in r²SCAN.", "Counted from the valence band's top, as the known error's measurements of such crystals are too, a shift tells as much of that top as of the atom's charge. Counted from the Fermi level, as most spectra are, the line would lie higher by up to that top's real distance from the conduction band. The top is r²SCAN's, whose error differs between kinds of state, so a small shift between two crystals with unlike tops may be the functional's.", "A positive shift is a higher binding energy than the reference's. The initial-state part is from the level's depth in the ground state, and the screening part is positive where the hole is screened less well than in the reference. Satellites, vibrations and surfaces are left out.", "The level's depth is from the crystal's own cell, and the screening part from two runs of the supercell with the same settings, with the hole and without. There the hole's atom is a species of its own, and the others may have softer PAW files.", "The reference was calculated at its measured structure.", "The remaining notes are on the crystal's structure and ground state.", "r²SCAN+rVV10 puts Cu's and Ag's filled d levels too high, so such a compound's gap is typically 0.6 to 1.1 eV too narrow, and can close."], "values": {"binding_energy_from_the_valence_band_top_eV": 404.79, "binding_energy_shift_eV": -0.41, "initial_state_part_eV": -1.47, "screening_part_eV": 1.06, "counted_from": "the valence band's top", "reference_counted_from": "the Fermi level"}, "structure": {"cell": {"a": 13.647, "b": 4.076, "c": 5.87, "beta": 115.59}, "sites": [["Ag", "2a", 0, 0, 0], ["Cd", "2a", 0.3358, 0, 0.3373], ["In", "2a", 0.6627, 0, 0.6511], ["S", "2a", 0.167, 0, 0.9073], ["S", "2a", 0.5004, 0, 0.2547], ["S", "2a", 0.829, 0, 0.5848]], "relaxed_in": "r²SCAN+rVV10", "starting_structure": "a calculated one, made by putting other elements into a structure from the Materials Project or the Crystallography Open Database and relaxing it with the learned potential PET-OMat"}, "ground_state": {"method": "r²SCAN+rVV10", "program": "our DFT code", "energy_above_hull_meV_per_atom": 20, "magnetic_order": "none"}, "run_times": {"this_property": ["Our DFT code, r²SCAN DFPT permittivity and Born charges with their ground state (6 atoms, 243 k-points, further k-points of its own for the field's response): 45 s on 16 vCPUs (AMD EPYC).", "pydefect, image-charge correction: 2 s on 4 vCPUs (AMD EPYC).", "Its runs, timed or not, include those on its reference."]}}